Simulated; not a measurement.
{"step": "NbCp(CO)4* → Nb(CO)4* + (Cp)*", "abbreviations": {"Cp": "cyclopentadienyl, C5H5"}, "face": "NbSi₂(10-12)", "about": "Part of a network of reactions for the thermal atomic layer deposition of NbSi2 on itself. The slab was cut from the crystal at rev-vdW-DF2's lattice (a = 4.810, c = 6.607 Å), and is 7.6 Å thick, with its lowest 52% of atoms held and Si outermost. In rev-vdW-DF2 it had the lowest surface energy, by only 1 to 3%, of 24 endings of 6 low-index faces that aren't polar, each in its smallest cell, at chemical potentials midway between those of the film's equilibria with its two neighbouring solids. In rev-vdW-DF2's tests of this slab with Cl, CO and an adatom, a finer k-mesh than the energies' moved an energy of adsorption by up to 0.006 eV (0.5%), a wider cell (where the site was the same) by 0.01 eV (1.0%), and more held layers by 0.03 eV (2.5%), where the percentages are of those energies' mean size.", "method": "Plane-wave PAW DFT in our DFT code. rev-vdW-DF2 made the structures and vibrations, from starts that learned potentials proposed, and r²SCAN+rVV10, optB88-vdW and RPBE are single points on those structures. optB88-vdW is close kin to rev-vdW-DF2, so their agreement shows little, and RPBE has no dispersion, so it binds large fragments too weakly. A star marks what is adsorbed. Each fragment is alone in its cell on a clean face, where a film that grows is crowded and rough. Energies are electronic, with no zero-point energy unless they say so. The slab is Nb36Si80, with its lowest 60 atoms held, in a cell of 2.05 nm² by 25 Å, with a dipole correction. Its k-mesh is 2×2 shifted for structures and 2×2 shifted for energies, which are extrapolated from a Gaussian smearing of 0.2 eV. Each energy had a search for lower electronic states. rev-vdW-DF2's also tested for a magnet, and the other methods have spin only where it found one. Wavenumbers are with the slab held still, so by the reduced mass the stretch of a bond to one of its atoms is too low, by up to about half where that atom is much the lighter. Reactants and products are each at their lowest found, and apart, from runs that aren't among those timed here. For a metal complex that any cycle doses, a whole silane, H2, O2, O3 and N2O, that is only among the forms in which it lands from the gas. Free molecules and solids were relaxed in rev-vdW-DF2 too, in cells and meshes of their own, and each method has one cutoff for them and the slab. Atoms count as bonded within 1.22 times the sum of their covalent radii plus 0.1 Å, and hollows of different stacking aren't told apart.", "search": "The learned potential PET-MAD began 32 scans, and refined the lowest, which it also tried at 24 other places. Another learned potential climbed from 32 copies of the lowest tops. A second search began from a low pose of NbCp(CO)4* that DFT had relaxed. DFT tried 5 of the lowest paths, and a lower one may exist. Moves between sites and conformers are taken to be faster than the step. One calculator jumped between all these structures, which is the likely cause of any warning on its trajectory's energy.", "known_errors": ["Against 15 barriers of small molecules on Ru, Rh, Ir and NiAl, derived from measurements (three are those of functionals that match molecular beams, one of them RPBE), the mean absolute error was 0.41 eV (46% of the mean size) in rev-vdW-DF2, 0.50 (55%) in r²SCAN+rVV10, 0.35 (39%) in optB88-vdW and 0.16 (18%) in RPBE. On average rev-vdW-DF2 put the 7 from the gas 0.56 eV (77%) too low, the 5 splittings on the surface 0.29 eV (31%) too low and the 3 recombinations 0.28 eV (22%) too high. In rev-vdW-DF2, 29 differences between them of over 0.2 eV (0.87 on average) were 58% off, and 86% had the right sign. So rev-vdW-DF2 missed our pass mark (0.2 eV and 25%, with differences under 50% off and 85% right in sign). RPBE met it. Trends between faces are barely tested. No measured case had a halogen, a precursor or a large ligand, or was on Mo or a silicide.", "In all 26 whole reactions that were checked against tabulated enthalpies (of metal halides, carbonyls and RuO₄), all four methods put the way from the gaseous precursor to the film too far uphill, by a mean 1.6 to 1.9 eV a molecule (47% to 57% of the mean size). Their spread doesn't show this error, and how it's shared among the steps is unknown.", "A random 162 steps were searched again on PET-MAD alone, about three times as hard and from another seed. In rev-vdW-DF2 its top was over 0.1 eV lower (about 14% of a typical barrier) in 24, and that much higher in 11. Only 10 of the lower ones were converged saddles that lead to the products, and those were at most 0.5 eV lower.", "As a test of the program alone, VASP made r²SCAN+rVV10 single points on the same structures for 1099 steps of smaller fragments without spin. Its barriers differed from our DFT code's by a mean 0.004 eV (0.6% of their mean size), and by at most 0.03."], "outcome": "The top is a saddle that was converged on DFT's forces, with a negative curvature along its mode. DFT relaxations from its two sides gave the structures before and after it. Those could stop at 0.05 eV/Å, so either may be a shelf and no true minimum.", "top_above_the_reactants_eV": {"rev-vdW-DF2": 1.13, "r²SCAN+rVV10": 1.23, "optB88-vdW": 1.06, "RPBE": 1.07, "range": "0.17 eV, 15% of their mean size (0.17 eV without RPBE)"}, "top_above_the_free_molecule_eV": {"rev-vdW-DF2": -0.46, "r²SCAN+rVV10": -0.51, "optB88-vdW": -0.44, "RPBE": 1.65, "range": "2.16 eV, 282% of their mean size (0.07 eV without RPBE)", "signs": "differ, but only by RPBE's"}, "reaction_energy_eV": {"rev-vdW-DF2": -0.61, "r²SCAN+rVV10": -0.63, "optB88-vdW": -0.58, "RPBE": -0.73, "range": "0.15 eV, 24% of their mean size (0.05 eV without RPBE)", "signs": "agree"}, "rates": {"about": "By transition-state theory, at kT/h over the highest in free energy of the top and the two sides, with no tunnelling, diffusion or count of equivalent paths. Where two fragments meet, a constant is per site, and is to be multiplied by both coverages. The adsorbate's atoms vibrate harmonically on a rigid slab, with imaginary modes and those under 50 cm⁻¹ raised to that, which understates the entropy of what is loosely bound.", "°C": [200, 300, 400], "forward": {"rev-vdW-DF2_zero_point_change_to_the_top_eV": -0.07, "rev-vdW-DF2_prefactor_over_the_top_at_300_°C_per_s": "8.5e+12", "log10_rate_constant_per_s": {"rev-vdW-DF2": [1.5, 3.6, 5.0], "r²SCAN+rVV10": [0.5, 2.7, 4.3], "optB88-vdW": [2.3, 4.2, 5.5], "RPBE": [2.2, 4.1, 5.5], "range": [1.8, 1.5, 1.2], "range_without_RPBE": [1.8, 1.5, 1.2]}}, "backward": {"rev-vdW-DF2_zero_point_change_to_the_top_eV": -0.02, "rev-vdW-DF2_prefactor_over_the_top_at_300_°C_per_s": "1.7e+12", "log10_rate_constant_per_s": {"rev-vdW-DF2": [-6.1, -2.9, -0.6], "r²SCAN+rVV10": [-7.4, -4.0, -1.6], "optB88-vdW": [-5.1, -2.0, 0.1], "RPBE": [-6.7, -3.4, -1.1], "range": [2.3, 2.0, 1.7], "range_without_RPBE": [2.3, 2.0, 1.7]}}, "from_the_gas": {"about": "Of an ideal gas that is trapped at every collision, and then either leaves or takes this step, on 15 sites a nm².", "collisions_per_site_and_s_at_10_Pa": [4900.0, 4500.0, 4100.0], "log10_chance_per_collision": {"rev-vdW-DF2": [-1.5, -2.3, -2.9], "r²SCAN+rVV10": [-1.0, -1.9, -2.5], "optB88-vdW": [-1.7, -2.5, -3.0], "RPBE": [-24.0, -20.9, -18.7], "range": [23.0, 19.0, 16.2], "range_without_RPBE": [0.7, 0.6, 0.5]}}}, "in_rev-vdW-DF2": {"apart": {"NbCp(CO)4*": "Nb to 1 Nb and 2 Si; C to 1 Nb and 1 Si; O to 1 Nb (×2); C to 2 Nb", "Nb(CO)4*": "Nb to 2 Nb and 5 Si; C to 2 Nb and 1 Si; O to 2 Nb", "(Cp)*": "C to 1 Nb (×2); C to 1 Si"}, "along_the_path": {"before": {"eV_against_the_top_on_the_structures_mesh": -0.32, "parting_Nb1–C2_Å": 2.64, "bonded": "Nb to 1 Nb and 2 Si; C to 1 Si; C to 1 Nb and 1 Si; O to 1 Nb; C to 1 Nb"}, "top": {"eV_against_the_top_on_the_structures_mesh": 0.0, "parting_Nb1–C2_Å": 2.74, "bonded": "Nb to 1 Nb and 2 Si; C to 1 Nb and 1 Si; O to 1 Nb; C to 1 Nb"}, "after": {"eV_against_the_top_on_the_structures_mesh": -0.25, "parting_Nb1–C2_Å": 3.37, "bonded": "Nb to 1 Nb and 2 Si; C to 1 Si; C to 1 Nb and 1 Si (×2); O to 1 Nb"}}, "at_the_top": {"bonds_to_the_slab_Å": {"Nb1–Si(s)": [2.66, 2.75], "Nb1–Nb(s)": [3.24], "C16–Si(s)": [2.04], "C16–Nb(s)": [2.7], "O17–Nb(s)": [2.25], "C18–Nb(s)": [2.08]}, "own_bonds_Å": {"Nb1–C2": 2.74, "C2–C4": 1.43, "C4–C6": 1.4, "C6–C8": 1.44, "C2–C10": 1.42, "C8–C10": 1.42, "Nb1–C12": 2.12, "C12–O13": 1.15, "Nb1–C14": 2.06, "C14–O15": 1.16, "Nb1–C16": 2.02, "C16–O17": 1.25, "Nb1–C18": 2.38, "Nb1–O19": 2.33, "C18–O19": 1.22}, "bader_charge_e": -1.43, "bader_charges_e": {"Nb1": 1.49, "C2": -0.16, "C4": -0.03, "C6": -0.11, "C8": -0.14, "C10": -0.07, "C12": 0.84, "O13": -1.09, "C14": 0.76, "O15": -1.14, "C16": 0.02, "O17": -1.15, "C18": 0.29, "O19": -1.15}, "work_function_eV": {"clean": 4.98, "with_it": 4.89}, "d_band_centre_of_the_bonded_atoms_when_clean_eV": 0.62, "largest_move_of_a_slab_atom_Å": 0.17, "wavenumbers_cm-1": "50i 45 55 70 74 86 92 92 116 117 138 154 162 167 176 273 285 358 364 371 388 408 429 445 447 471 498 514 548 562 580 696 729 763 804 807 840 865 985 990 1030 1051 1109 1232 1311 1330 1394 1417 1445 1592 1903 1983 2933 3095 3121 3124 3141", "structure_Å": "Nb1 0.00 0.00 1.81; C2 -1.86 1.78 2.75; H3 -1.44 0.96 3.37; C4 -1.54 3.16 2.94; H5 -0.65 3.54 3.43; C6 -2.60 3.93 2.46; H7 -2.75 4.99 2.66; C8 -3.60 3.03 1.94; H9 -4.63 3.30 1.70; C10 -3.13 1.71 2.13; H11 -3.67 0.79 1.90; C12 0.74 -0.32 3.77; O13 1.26 -0.52 4.78; C14 1.01 1.79 1.98; O15 1.67 2.73 2.14; C16 1.95 -0.38 1.46; O17 3.19 -0.26 1.56; C18 -1.52 -1.57 0.86; O19 -1.55 -1.72 2.07; Nb(s) -1.03 -1.04 -1.08; Si(s) -0.13 1.49 -0.39; Si(s) 1.27 -1.55 -0.07; Nb(s) 3.64 -0.33 -0.65"}}, "notes": ["Whatever has over nine atoms other than H is in a wider cell than the rest. Each energy is taken against its own cell's clean slab.", "In RPBE the reactant lies above the free molecule at this structure, so that method's rates here mean little."], "notes_on_the_results": {"doubts": ["Nb(CO)4* moves an atom of the slab by 1.3 Å, so it doesn't simply lie on the face as that was cut."]}, "run_times": ["a search for a fragment's poses with the learned potential PET-MAD (135 atoms): 2,219 s on 16 vCPUs (Intel Xeon).", "a search for a step's saddles with the learned potential PET-MAD, 2 runs (135 atoms): 3,277 to 4,416 s each on 16 vCPUs (AMD EPYC, Intel Xeon).", "rev-vdW-DF2 search for a saddle and its ends in our DFT code, with the learned potential PET-MAD choosing the steps, 2 runs (135 atoms): 1,591 to 3,496 s each on 16 vCPUs (AMD EPYC).", "rev-vdW-DF2 relaxation of a slab in our DFT code (116 atoms): 73 s on 16 vCPUs (AMD EPYC).", "rev-vdW-DF2 single point on a slab in our DFT code, with a search for lower electronic states, 3 runs (116 to 135 atoms): 48 to 474 s each on 16 vCPUs (AMD EPYC).", "r²SCAN+rVV10 single point on a slab in our DFT code, with a search for lower electronic states, 2 runs (116 to 135 atoms): 142 to 156 s each on 16 vCPUs (AMD EPYC).", "optB88-vdW single point on a slab in our DFT code, with a search for lower electronic states, 2 runs (116 to 135 atoms): 54 to 75 s each on 16 vCPUs (AMD EPYC).", "RPBE single point on a slab in our DFT code, with a search for lower electronic states, 2 runs (116 to 135 atoms): 42 to 83 s each on 16 vCPUs (AMD EPYC, Intel Xeon).", "searches for saddles and their ends with a learned potential, and not DFT (135 atoms): 37 s on one shared H100.", "rev-vdW-DF2 force constants of an adsorbate by finite differences in our DFT code, 4 runs (135 atoms): 661 to 2,548 s each on 16 vCPUs (AMD EPYC, Intel Xeon)."]}